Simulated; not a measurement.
{"formula": "C11H16Cu3N6OS3", "space_group": "P-1", "property": "relaxed structure and formation energy", "method": {"name": "r²SCAN+rVV10", "program": "dft", "known_error": "On molecular and organic crystals with hydrogen in our tests, none with a Hubbard U, it put 14 formation energies 0.1 eV per atom below their measured enthalpies, and made volumes 5% too small, on average. Its competing phases and elements may have used any of our builds. Put on one zero, their energies agreed within 0.13 meV per atom in nine of ten, but about one magnetic run in fifty ended in another state."}, "notes": ["The hull is built from a list of measured and predicted phases of these elements, in the same method. Most of those were relaxed by a learned potential and then loosely by DFT, which in a few left the potential's cell as it was.", "In our tests the cohesive energies of 22 transition metals missed by 0.4 eV per atom on average, and a compound carries its elements' errors in proportion.", "The formation energy leaves out zero-point energy, which matters with so much hydrogen.", "An organic compound can lie far above the hull and still keep, since its bonds change only over high barriers.", "The groups are judged by their atoms' distances, and leave out bonds to metals.", "A label such as Cu1 counts that element's sites, in the structure's order.", "The formation energy is relative to fcc Cu, graphite, O₂ molecules, N₂ molecules, H₂ molecules and orthorhombic S₈.", "Our list of phases has no other structure of this formula, so none was compared.", "r²SCAN binds monovalent Cu in oxides too weakly against divalent Cu and the metal, by about 0.1 eV for each Cu atom in our test against measurement. So it makes Cu₂O unstable against CuO and Cu, though the real one is stable.", "Without a U, the gap in r²SCAN+rVV10 of a compound with moments on an open d shell can be several times too narrow.", "r²SCAN+rVV10 can choose the wrong magnetic order, or give one to a crystal that really has none."], "values": {"formation_energy_eV_per_atom": -0.046, "energy_above_hull_meV_per_atom": 258, "cohesive_energy_eV_per_atom": 4.43, "band_gap_eV": 0.81, "gap_is_direct": true, "least_direct_gap_eV": 0.81, "density_g_per_cm3": 2.02, "volume_Å3_per_atom": 10.98, "magnetic_order": "antiferromagnetic", "kind_of_order_is_decided_in_this_method": true, "net_moment_μB_per_formula_unit": 0.0, "covalent_groups_of_non_metals_per_formula_unit": {"C8H16N3O": 1, "CNS": 3}, "dimensions_of_bonding": 2, "is_polar": false, "nearest_neighbours_Å": {"C–H": 1.09, "C–N": 1.17, "O–N": 1.3, "C–S": 1.64, "Cu–N": 1.85, "Cu–O": 1.91}, "neighbours": {"Cu1": "1 O at 1.91 Å, 3 N (1 at 1.93, 1 at 1.99 and 1 at 2.07 Å) and 1 S at 2.61 Å [distorted CuON₃S square pyramid]", "Cu2": "1 N at 1.90 Å, 3 S (1 at 2.26, 1 at 2.36 and 1 at 2.42 Å) and 1 Cu at 2.62 Å [CuNS₃ tetrahedron, angles 101 to 123°]", "Cu3": "2 N at 1.85 and 1.86 Å (137° apart) and 1 S at 2.32 Å [CuN₂S trigonal plane]", "C1 and C7": "3 H at 1.09 to 1.10 Å and 1 C at 1.48 to 1.49 Å", "C2 and C4": "1 N at 1.29 to 1.31 Å and 2 C at 1.45 to 1.49 Å", "C3 and C9": "3 H at 1.09 to 1.10 Å and 1 N at 1.47 Å", "C5 and C8": "2 H at 1.09 to 1.10 Å (107 to 108° apart), 1 N at 1.45 to 1.48 Å and 1 C at 1.52 Å (N–C–C 106 to 111°)", "C6, C10 and C11": "1 N at 1.17 Å and 1 S at 1.64 Å (N–C–S 176 to 179°)", "O": "1 N at 1.30 Å and 1 Cu at 1.91 Å (N–O–Cu 121°)", "N1": "1 O at 1.30 Å, 1 C at 1.31 Å (O–N–C 117°) and 1 Cu at 1.99 Å", "N2": "2 C at 1.29 and 1.45 Å (127° apart) and 1 Cu at 1.93 Å", "N3": "3 C (2 at 1.47 and 1 at 1.48 Å) and 1 Cu at 2.07 Å", "N4, N5 and N6": "1 C at 1.17 Å and 1 Cu at 1.85 to 1.90 Å (C–N–Cu 162 to 170°)", "H1, H2, H3, H4, H5, H6, H7, H8, H9, H10, H11, H12, H13, H14, H15 and H16": "1 C at 1.09 to 1.10 Å", "S1": "1 C at 1.64 Å and 2 Cu at 2.32 and 2.61 Å", "S2": "1 C at 1.64 Å and 1 Cu at 2.26 Å (C–S–Cu 105°)", "S3": "1 C at 1.64 Å and 2 Cu at 2.36 and 2.42 Å"}, "shortest_distances_of_other_pairs_Å": {"Cu–C": 2.75}, "lowest_mixture_of_other_formulas": [{"formula": "NH3", "space_group": "P2_13", "share_of_atoms": 0.4, "formation_energy_eV_per_atom": -0.365, "structure_is_from": "the Materials Project"}, {"formula": "C", "share_of_atoms": 0.25}, {"formula": "CuS", "space_group": "R-3m", "share_of_atoms": 0.15, "formation_energy_eV_per_atom": -0.291, "structure_is_from": "our own calculations"}, {"formula": "NH4CH2O2N", "space_group": "Ibam", "share_of_atoms": 0.138, "formation_energy_eV_per_atom": -0.731, "structure_is_from": "the Materials Project"}, {"formula": "C3H6N6", "space_group": "P2_1/c", "share_of_atoms": 0.062, "formation_energy_eV_per_atom": -0.23}], "energy_above_that_mixture_meV_per_atom": 258}, "structure": {"cell": {"a": 9.746, "b": 9.982, "c": 10.398, "alpha": 96.26, "beta": 102.42, "gamma": 114.22}, "sites": [["Cu", "2i", 0.0893, 0.2016, 0.0628], ["Cu", "2i", 0.3576, 0.8896, 0.4517], ["Cu", "2i", 0.3958, 0.0741, 0.9902], ["C", "2i", 0.0427, 0.1028, 0.6472], ["C", "2i", 0.0891, 0.1686, 0.7933], ["C", "2i", 0.0945, 0.3507, 0.3289], ["C", "2i", 0.187, 0.3273, 0.8563], ["C", "2i", 0.2225, 0.5116, 0.19], ["C", "2i", 0.2354, 0.8482, 0.1485], ["C", "2i", 0.2702, 0.4331, 0.7776], ["C", "2i", 0.2879, 0.5135, 0.0695], ["C", "2i", 0.3415, 0.3693, 0.3063], ["C", "2i", 0.4, 0.1215, 0.7097], ["C", "2i", 0.3953, 0.7897, 0.7259], ["O", "2i", 0.0527, 0.0573, 0.1733], ["N", "2i", 0.0422, 0.0841, 0.8781], ["N", "2i", 0.1934, 0.3656, 0.9809], ["N", "2i", 0.1935, 0.3704, 0.2374], ["N", "2i", 0.2586, 0.8551, 0.2647], ["N", "2i", 0.3953, 0.1144, 0.8205], ["N", "2i", 0.4881, 0.8285, 0.8321], ["H", "2i", 0.0145, 0.6473, 0.7215], ["H", "2i", 0.0853, 0.9512, 0.3931], ["H", "2i", 0.0815, 0.0156, 0.631], ["H", "2i", 0.0929, 0.1872, 0.5909], ["H", "2i", 0.0668, 0.2418, 0.3554], ["H", "2i", 0.1092, 0.514, 0.1585], ["H", "2i", 0.1554, 0.4409, 0.4206], ["H", "2i", 0.1864, 0.453, 0.7031], ["H", "2i", 0.2829, 0.604, 0.0209], ["H", "2i", 0.3006, 0.6097, 0.2726], ["H", "2i", 0.3272, 0.3844, 0.7206], ["H", "2i", 0.3566, 0.5418, 0.842], ["H", "2i", 0.3146, 0.2631, 0.3379], ["H", "2i", 0.4115, 0.5356, 0.1008], ["H", "2i", 0.4064, 0.4634, 0.395], ["H", "2i", 0.4135, 0.3778, 0.238], ["S", "2i", 0.201, 0.8395, 0.9851], ["S", "2i", 0.2596, 0.7258, 0.5806], ["S", "2i", 0.4053, 0.1329, 0.5543]], "relaxed_in": "r²SCAN+rVV10", "before_relaxation": {"source": "a measured one from the Crystallography Open Database", "space_group": "P-1", "cell": {"a": 10.125, "b": 10.391, "c": 10.423, "alpha": 96.32, "beta": 102.64, "gamma": 115.98}, "sites": [["Cu", "2i", 0.0882, 0.1961, 0.0726], ["Cu", "2i", 0.3516, 0.8767, 0.4513], ["Cu", "2i", 0.3915, 0.0713, 0.9903], ["C", "2i", 0.0433, 0.1216, 0.6536], ["C", "2i", 0.0848, 0.177, 0.8016], ["C", "2i", 0.1002, 0.3281, 0.3464], ["C", "2i", 0.1744, 0.333, 0.8713], ["C", "2i", 0.21, 0.4942, 0.2103], ["C", "2i", 0.232, 0.8375, 0.1453], ["C", "2i", 0.2451, 0.4457, 0.7944], ["C", "2i", 0.2689, 0.5084, 0.0888], ["C", "2i", 0.3424, 0.3681, 0.3147], ["C", "2i", 0.3957, 0.1118, 0.7081], ["C", "2i", 0.398, 0.7841, 0.7243], ["O", "2i", 0.0456, 0.0512, 0.1748], ["N", "2i", 0.0419, 0.0902, 0.8823], ["N", "2i", 0.1843, 0.3633, 0.9958], ["N", "2i", 0.1926, 0.3573, 0.2515], ["N", "2i", 0.2534, 0.8391, 0.2584], ["N", "2i", 0.3915, 0.1085, 0.8169], ["N", "2i", 0.4896, 0.8279, 0.8278], ["H", "2i", 0.0007, 0.6867, 0.6981], ["H", "2i", 0.0664, 0.9238, 0.385], ["H", "2i", 0.0776, 0.0505, 0.6362], ["H", "2i", 0.092, 0.2023, 0.6138], ["H", "2i", 0.0918, 0.2414, 0.3762], ["H", "2i", 0.1113, 0.4932, 0.1886], ["H", "2i", 0.1493, 0.4106, 0.423], ["H", "2i", 0.1653, 0.4518, 0.7303], ["H", "2i", 0.2517, 0.5802, 0.046], ["H", "2i", 0.2814, 0.5784, 0.2848], ["H", "2i", 0.3035, 0.4175, 0.7473], ["H", "2i", 0.312, 0.5399, 0.8563], ["H", "2i", 0.3273, 0.2788, 0.3425], ["H", "2i", 0.3785, 0.5399, 0.1158], ["H", "2i", 0.398, 0.4498, 0.3922], ["H", "2i", 0.4001, 0.3828, 0.2509], ["S", "2i", 0.1995, 0.8334, 0.9815], ["S", "2i", 0.2608, 0.7127, 0.5794], ["S", "2i", 0.3996, 0.1197, 0.5511]]}}, "measured": ["Measured at an unlisted temperature: a = 10.125 Å, b = 10.391 Å, c = 10.423 Å, α = 96.32°, β = 102.64° and γ = 115.98° (Das et al., Crystal Growth & Design, 2015; COD 4513360). The relaxed volume is 6.0% smaller. In the measured cell, the relaxed fractional coordinates put the farthest atom 0.58 Å from its measured place. One C atom's nearest N in the measured crystal lies at 1.15 Å, and in the relaxed one those two lie 1.17 Å apart. Either the calculation or the measurement may be at fault, since published coordinates are often much less sure than the cell."], "notes_on_the_results": {"notes": ["DFT reaches this structure both by itself and after a learned potential has taken the relaxation's first steps. No distortion of lower symmetry was looked for, except any that an order of spins or orbitals brings, so the crystal may be unstable against one.", "Its volume ends 6% smaller than in the measured structure from which it began. The calculation leaves out thermal and zero-point expansion.", "Through its 1 O and 1 S, Cu1 shares a corner with 1 Cu (Cu–S–Cu 119°). Through its 3 S, Cu2 shares an edge with 1 Cu. Through its 1 S, Cu3 shares a corner with 1 Cu (Cu–S–Cu 119°). That count leaves out C and N.", "The strongest bonds, judged by their lengths, form layers, and the shortest contact between those is H–H at 2.34 Å. Between atoms other than H it is C–N at 3.29 Å.", "The CuS in the mixture lies 8 meV per atom below a measured form, which is in space group P6_3/mmc (COD 9009723).", "The band gap is direct, at the zone-boundary point k = (0.5, −0.5, 0). The valence bands are as high at the zone-boundary point k = (0, 0.5, 0), to within 0.01 eV. Here k is in the reciprocal axes of the conventional cell."]}, "run_times": {"relaxation_and_ground_state": ["The learned potential PET-MAD, first guess at the structure, which DFT may not use (80 atoms): 66 s on 4 vCPUs (AMD EPYC).", "r²SCAN+rVV10 single point, 27 runs: from 10 s (80 atoms, 18 k-points, light settings) to 2.7 min (80 atoms, 4×4×4 k-mesh, spin-polarised) on 16 vCPUs (AMD EPYC), summing to 19 min.", "r²SCAN+rVV10 relaxation, 6 runs (80 atoms): from 69 s (18 k-points, spin-polarised, 11 steps) to 3.6 min (48 k-points, spin-polarised, 2 steps) on 16 vCPUs, summing to 13 min.", "r²SCAN+rVV10 single point with band energies, 2 runs (80 atoms, 48 k-points, spin-polarised): 3.6 min (bands at 84 k-points) and 3.9 min (bands at 125 k-points) on 16 vCPUs (AMD EPYC).", "Together these used 11 vCPU-hours."]}}